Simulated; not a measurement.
{"formula": "Ni5SnSi", "space_group": "P4/mmm", "property": "optical response and colour of a metal", "method": {"name": "r²SCAN", "program": "dft", "known_error": "In our tests on 21 metals, its reflectance near 633 nm missed the measured one by 4 percentage points in the median, but by 19 to 28 in copper, TiN and AuAl₂, and in an earlier test by 38 in VN."}, "notes": ["The spectrum is that of independent particles, without local fields or spin–orbit coupling. The free electrons' damping isn't calculated, but taken as 0.1 eV. The transitions between bands are smeared by 0.1 eV, and their lifetimes, which would smooth peaks and dips, are left out.", "A reflectance is a flat surface's at normal incidence, and the colour is that of its mirror reflection in daylight. They and ε are means over polarisations. The film is free-standing and has that mean ε, and the sunlight is AM1.5G. The sphere is far smaller than the wavelength, and a value for a range is a mean over photon energy.", "The lowest plasmon is taken as the first energy at which ε₁ rises through zero with an ε₂ under 2, or under 5 if that zero is sharp. The strongest peak of energy loss can lie far higher. Over 8 eV ε₁ often grazes zero, so the plasmon can be many eV wide, and another zero could have counted. Its energy hasn't been tested against measurement."], "structure": {"cell": {"a": 3.703, "c": 6.303}, "sites": [["Ni", "1a", 0, 0, 0], ["Ni", "4i", 0, 0.5, 0.2926], ["Sn", "1c", 0.5, 0.5, 0], ["Si", "1b", 0, 0, 0.5]], "relaxed_in": "r²SCAN", "starting_structure": "a calculated one from the Alexandria database"}, "values": {"unscreened_plasma_energy_of_free_electrons_eV": 2.85, "least_unscreened_plasma_energy_over_polarisations_eV": 2.7, "polarisation_of_plasmon_and_onset": "along c", "lowest_plasmon_eV": 16.59, "interband_onset_eV": null, "reflectance_percent": {"450 nm": 51, "550 nm": 58, "633 nm": 65, "650 nm": 66}, "permittivity_at_633_nm": {"ε1": -10, "ε2": 17}, "interband_ε2": {"0.5 eV": 57, "0.75 eV": 109, "1 eV": 58, "1.25 eV": 47, "1.5 eV": 32, "2 eV": 16, "3 eV": 9.2, "5 eV": 6.7}, "plasmonic_quality_−ε1/ε2_at_633_nm": 0.62, "colour_CIELAB": {"L*": 81, "a*": 2, "b*": 8, "C*": 8}, "sunlight_absorbed_by_an_opaque_piece_percent": 36, "daylight_through_a_10_nm_film_percent": 30, "width_of_hyperbolic_range_eV": 0.0, "absorption_of_a_small_sphere_in_water_um2_per_um3": {"400 to 700 nm": 22, "700 to 1350 nm": 3.7}, "mean_interband_ε2_from_800_to_2500_nm": 63}, "ground_state": {"method": "r²SCAN", "program": "dft", "energy_above_hull_meV_per_atom": 54, "magnetic_order": "none"}, "notes_on_the_results": {"notes": ["The free electrons' plasma energy is 2.85 eV (2.7 across c and 3.1 along c). The plasmon is given for light polarised along c, where the crystal conducts best. That polarisation's ε₁ first rises through zero at 0.34 eV, but with an ε₂ of 36 that is too damped to count as a plasmon. The lowest zero that is sharp, or has little loss, is the plasmon at 16.59 eV.", "Up to 8 eV, the mean ε₂ of the transitions between bands has a local peak of 111 at 0.8 eV. For light polarised along c, the ε₂ of the transitions between bands is already over 1 at 0.3 eV, the lowest energy that is looked at, so no onset is given. A clear window, in which it stays under 1 just above the plasmon, is looked for only where the plasmon lies under 5 eV.", "At 633 nm, depending on the polarisation, it reflects 68% across c and 59% along c, a contrast of 9 points.", "The absorption of a small sphere of it in water has no strong, clear peak between 0.5 and 5 eV, but rises to 56 μm² per μm³ by 5 eV. The sphere's plasmon needs ε₁ near −3.5 and a small ε₂.", "From 3.06 eV to 4.24 eV, ε₁ is negative for one polarisation and positive for another, and that is the widest of several such stretches. But to count as hyperbolic it has to be larger in size than ε₂ in both, and no such range is 0.05 eV wide. Within that stretch it comes nearest at 3.88 eV, where ε is 1.5 + 8.2i across c and −1.4 + 8.0i along c."]}, "run_times": {"this_property": ["r²SCAN single point with independent-particle optics (7 atoms, 720 k-points, 180-point k-mesh for the optics, 110 bands, k·p interpolation between the k-points): 70 s on 4 vCPUs (AMD EPYC)."]}}